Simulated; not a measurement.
{"formula": "CaMoO4", "space_group": "I4_1/a", "property": "point defect", "of": {"defect": "Mo on Ca's site"}, "method": {"name": "r²SCAN supercell at one k-point, searched from several starting structures in PBEsol, corrected for its size, and set against HSE06's band edges, with the energies of the states that are stable or nearly so from a larger supercell of 144 atoms", "program": "VASP 6.6.1, with our DFT code for the band edges and the permittivity, our DFT code for the search for higher spins, and pydefect 0.10.1 for the correction", "known_error": "This sort of defect wasn't checked systematically, but donors' levels deeper than 0.1 eV were 0.4 eV from measured ones on average, and anion vacancies' 0.6 eV; formation energies were 0.5 eV off for Schottky and Frenkel pairs, nearly all in halides, and a like calculation of neutral oxygen vacancies was 0.8 eV off; those tests had no larger supercell."}, "notes": ["Charges from +4 to −2 were calculated, in a supercell of 60 atoms whose images lie 10.0 Å apart. There, at one mean-value k-point, away from Γ, VASP relaxed 36 defect structures with PBEsol, and then, with r²SCAN, the best at each charge that the defect held. A relaxation stops, often at its first step in the second functional, once it is predicted to gain under 4 meV more in the first or 8 meV in the second, and that gain is counted. One that runs out of steps may have up to 50 meV left. The size correction (after Kumagai and Oba) uses a static permittivity of 9.5 to 11.6 by axis.", "Where Mo has a partly filled d or f shell, its levels are less sure, since r²SCAN misplaces such a shell.", "The remaining notes are on the crystal's structure and ground state.", "In a wide-gap oxide of Ti, V, Nb, Ta, Mo or W, the gap in r²SCAN is typically 0 to 15% below the measured edge of absorption, by our tests."], "caution": "Some of these results are doubtful; see the notes after them.", "structure": {"origin_choice": 2, "cell": {"a": 5.226, "c": 11.382}, "sites": [["Ca", "4a", 0, 0.25, 0.125], ["Mo", "4b", 0, 0.25, 0.625], ["O", "16f", 0.1505, 0.0075, 0.7098]], "relaxed_in": "r²SCAN", "starting_structure": "a measured one from the Crystallography Open Database"}, "values": {"host_band_gap_eV": 4.88, "stable_charges": null, "transition_levels": [{"charges": "+4/+3", "above_valence_band_eV": 1.21, "below_conduction_band_eV": 3.68}, {"charges": "+3/+2", "above_valence_band_eV": 1.97, "below_conduction_band_eV": 2.91}, {"charges": "+2/+1", "above_valence_band_eV": 2.79, "below_conduction_band_eV": 2.09}, {"charges": "+1/0", "above_valence_band_eV": 3.99, "below_conduction_band_eV": 0.89}, {"charges": "0/-1", "above_valence_band_eV": null, "below_conduction_band_eV": null}], "formation_energy_with_fermi_level_at_valence_band_top_eV": {"+4": -6.66, "+3": -5.45, "+2": -3.48, "+1": -0.69, "0": 3.29, "-1": null}, "formation_energy_with_fermi_level_in_mid_gap_eV": 1.4, "growth_for_these_energies": {"favours_the_defect": "most", "chemical_potentials_from_elements_at_0_K_eV": {"Mo": -0.37, "Ca": -4.24}, "in_equilibrium_with": ["solid MoO₂ from the Materials Project"]}, "opposite_growth": {"chemical_potentials_from_elements_at_0_K_eV": {"Mo": -6.79, "Ca": -5.34}, "in_equilibrium_with": ["O₂ gas at 1000 K and 1 bar", "solid Ca₃MoO₆ from Alexandria"], "adds_to_formation_energy_eV": 5.32}, "unpaired_electrons": {"+4": 0, "+3": 1, "+2": 2, "+1": 3, "0": 4, "-1": 5}, "capture_of_a_carrier": {"charge_before": 1, "captures": "hole", "zero_phonon_line_eV": 2.79, "relaxation_energy_eV": null, "mean_phonon_energy_meV": null, "huang_rhys_factor": null, "classical_barrier_to_nonradiative_capture_eV": null, "emission_peak_if_radiative_eV": null, "emission_width_at_300_K_eV": null}}, "ground_state": {"method": "r²SCAN", "program": "our DFT code", "energy_above_hull_meV_per_atom": 0, "magnetic_order": "none"}, "notes_on_the_results": {"notes": ["Aligned by the mean electrostatic potential, HSE06's valence-band top lies 0.70 eV below r²SCAN's, and its conduction-band bottom 0.38 eV above r²SCAN's, whose gap is 3.80 eV with the supercell's settings. Unless it is said below, a deep level stays put while those edges move, so its depth changes by that edge's shift.", "With r²SCAN, VASP also relaxed the states that are stable or nearly so in a larger supercell, of 144 atoms whose images lie 12.5 Å apart, and corrected them likewise. That changed their energies by +0.40 eV at +4, +0.35 eV at +3, +0.19 eV at +2, +0.05 eV at +1, −0.03 eV at 0 and +0.05 eV at −1. The results include those changes, while the structures, the relaxation that follows a capture and any other state's energy are the first cell's. Counting from the valence-band top, the first cell alone gave (+4/+3) at 1.25 eV; (+3/+2) at 2.13 eV; (+2/+1) at 2.93 eV; (+1/0) at 4.07 eV; (0/−1) at 4.27 eV. Not all of that is settled. A still larger cell might move (+3/+2), (+2/+1) and the formation energy by up to as much again, either way.", "It isn't clear whether one of its orbitals shifts with a band edge from r²SCAN to HSE06, which leaves its acceptor level (between 4.35 and 4.73 eV above the valence-band top) unsettled.", "At a charge of +4, it has 8 O at 1.95 to 2.23 Å, where Ca had 8 O at 2.45 Å. At a charge of +3, with one unpaired electron and 87% of the atoms' spin on one Mo, it has 8 O at 2.10 to 2.17 Å, where Ca had 8 O at 2.45 Å. At a charge of +2, with two unpaired electrons and 87% of the atoms' spin on one Mo, it has 8 O at 2.16 to 2.24 Å, where Ca had 8 O at 2.45 Å. At a charge of +1, with three unpaired electrons and 87% of the atoms' spin on one Mo, it has 6 O at 2.09 to 2.26 Å, where Ca had 8 O at 2.45 Å (of which 2 O are now 2.85 to 2.89 Å away), and lies 0.3 Å off the site. At a charge of 0, with four unpaired electrons and 70% of the atoms' spin on one Mo, it has 6 O at 2.08 to 2.46 Å, where Ca had 8 O at 2.45 Å (of which 2 O are now 2.81 to 2.88 Å away), and lies 0.4 Å off the site.", "At a charge of −2 it or the atoms near it can rearrange, but the best such structure that was found seems to miss being stable by 0.37 eV (which isn't settled) where it comes nearest: it has 6 O at 1.97 to 2.59 Å, where Ca had 8 O at 2.45 Å (of which 2 O are now 3.14 Å away), and lies 0.6 Å off the site.", "Where a closed shell's last filled and first empty orbitals lay close in energy and were at least partly localised, our DFT code relaxed it in r²SCAN both without spin and as a triplet, in the first supercell. For the charge of −2, where they lay 0.24 eV apart, the triplet was then relaxed in VASP too, and there it lies 0.37 eV higher than the closed shell once the spread carriers have moved with the band edges (0.77 eV lower before). So the spin at −2 is unsure in r²SCAN. The spins' order may differ in the larger supercell, where they weren't compared. No state with opposed spins and no net moment was sought.", "For the charge of −2 the higher spin is passed over only for how its spread carriers are counted. With the true, wider gap the defect might hold them otherwise than in r²SCAN, and that spin might then be the lower. So the energy at a charge of −2 turns on that, and isn't settled. That leaves the list of stable charges unsettled.", "At a charge of +1 the defect can capture a hole from the valence-band top, which frees 2.79 eV. The energy that the atoms then give to phonons is too sensitive to the small forces that were left on the initial structure, so it isn't given, and nor is what follows from it. Any error in HSE06's gap passes into these energies. Transitions within Mo's own d or f shells weren't calculated. The hole is taken from its band's edge, though by this method it first traps itself in this crystal, by 0.41 eV, which would lower the zero-phonon line by as much.", "These numbers aren't settled, and are only for information. The charges that came out stable are +4, +3, +2, +1, 0 and −1. With the Fermi level at the valence-band top, the formation energy came out at 7.64 eV at a charge of −1 and 12.89 eV at −2. Counted from the valence-band top, the runs put the level (0/−1) at 4.35 eV.", "O₂ is taken as no richer than at 1000 K and 1 bar, and all else is at 0 K. With the Fermi level less than 1.82 eV above the valence-band top its energy is below zero, so it would form until it had pushed the Fermi level back.", "The size correction reaches 2.6 eV in the first supercell, so the energy at a charge of +4 and +3 is less sure. Its structure at a charge of −1 isn't described here, and may differ by bonds that are broken or made. Each charge's spin was chosen at a k-point that splits degenerate levels, and in PBEsol unless another came close there or a triplet was run as above, so a higher one may be the true one. Only the nearest neighbours are listed, so longer bonds may be left out. In such a compound of Mo, HSE06's gap may be too wide as well as too narrow, and the levels' depths err with it. The edges' error also passes into the formation energies of charged states, and of those with a shallow or localised carrier.", "The remaining notes are on the crystal's structure and ground state.", "Learned potentials relaxed some other structures of this formula and put them higher, and DFT didn't calculate them, so one may still be lower."]}, "run_times": {"this_property": ["Our DFT code, r²SCAN single point (12 atoms, 75 k-points): 8 s on 4 vCPUs (AMD EPYC).", "Our DFT code, HSE06 single point with band energies (12 atoms, 32 k-points, bands at 2 k-points): 21 s on 16 vCPUs (AMD EPYC).", "Our DFT code, r²SCAN single point with band energies (12 atoms, 128 k-points, bands at 4 k-points): 6 s on 4 vCPUs (AMD EPYC).", "Our DFT code, r²SCAN DFPT Γ-point phonons, permittivity and Born charges with their ground state (12 atoms, 75 k-points, further k-points of its own for the field's response): 16 s on 16 vCPUs (AMD EPYC).", "pydefect, finite-size charge corrections, 44 runs: 1 to 4 s each on 4 vCPUs, summing to 1.7 min.", "Our DFT code, r²SCAN relaxation of a supercell's atoms, to compare its spins, 2 runs (60 atoms, 1 k-point): 2.0 min (4 steps) and 5.0 min (spin-polarised, 6 steps) on 4 vCPUs (Intel Xeon).", "Its runs, timed or not, include those on the perfect crystal, and any on an element, but not those behind its hull of competing phases."]}}